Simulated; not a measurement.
{"formula": "MgZnSe2", "space_group": "I-42d", "property": "point defect", "of": {"defect": "Li on Zn's site"}, "method": {"name": "r²SCAN+rVV10 supercell at one k-point, searched from several starting structures in PBEsol, corrected for its size, and set against HSE06's band edges", "program": "VASP 6.6.1, with our DFT code for the band edges and the permittivity, and pydefect 0.10.1 for the correction", "known_error": "Twenty-four acceptors' levels were 0.26 eV from measured ones on average, and mostly too deep, and localised holes were up to 0.8 eV too deep; formation energies were 0.5 eV off for Schottky and Frenkel pairs, nearly all in halides, and a like calculation of neutral oxygen vacancies was 0.8 eV off."}, "notes": ["Charges from +1 to −1 were calculated, in a supercell of 48 atoms whose images lie 10.8 Å apart. There, at one mean-value k-point, away from Γ, VASP relaxed seven defect structures with PBEsol, and then, with r²SCAN+rVV10, the best at each charge that the defect held. A relaxation stops, often at its first step in the second functional, once it is predicted to gain under 4 meV more in the first or 8 meV in the second, and that gain is counted. One that runs out of steps may have up to 50 meV left. The size correction (after Kumagai and Oba) uses a static permittivity of 7.8 to 7.9 by axis.", "The remaining notes are on the crystal's structure and ground state.", "The gap in r²SCAN+rVV10 is typically 20 to 30% too narrow, by our tests."], "caution": "Some of these results are doubtful; see the notes after them.", "structure": {"cell": {"a": 5.8, "c": 11.514}, "sites": [["Mg", "4a", 0, 0, 0], ["Zn", "4b", 0, 0, 0.5], ["Se", "8d", 0.2657, 0.25, 0.125]], "relaxed_in": "r²SCAN+rVV10", "starting_structure": "a calculated one from the Alexandria database"}, "values": {"host_band_gap_eV": 3.06, "stable_charges": [0, -1], "further_charges_may_be_stable": true, "transition_levels": [{"charges": "0/-1", "above_valence_band_eV": 0.61, "below_conduction_band_eV": 2.45, "kind": "hole localised at the defect"}], "formation_energy_with_fermi_level_at_valence_band_top_eV": {"+1": 1.42, "0": 1.03, "-1": 1.64}, "formation_energy_with_fermi_level_in_mid_gap_eV": 0.11, "growth_for_these_energies": {"favours_the_defect": "most", "chemical_potentials_from_elements_at_0_K_eV": {"Li": -2.1, "Zn": -1.59}, "in_equilibrium_with": ["the phases into which the crystal would decompose, in its place", "solid MgSe from the Materials Project", "solid Li₂Se from the Materials Project", "solid MgSe₂ from the Materials Project"]}, "unpaired_electrons": {"0": 1, "-1": 0}, "capture_of_a_carrier": {"charge_before": 0, "captures": "electron", "zero_phonon_line_eV": 2.45, "relaxation_energy_eV": 0.6, "mean_phonon_energy_meV": 28, "huang_rhys_factor": 21.9, "classical_barrier_to_nonradiative_capture_eV": 1.42, "emission_peak_if_radiative_eV": 1.85, "emission_width_at_300_K_eV": 0.43}}, "ground_state": {"method": "r²SCAN+rVV10", "program": "our DFT code", "energy_above_hull_meV_per_atom": 25, "magnetic_order": "none"}, "notes_on_the_results": {"notes": ["Aligned by the mean electrostatic potential, HSE06's valence-band top lies 0.34 eV below r²SCAN+rVV10's, and its conduction-band bottom 0.15 eV above r²SCAN+rVV10's, whose gap is 2.57 eV with the supercell's settings. Unless it is said below, a deep level stays put while those edges move, so its depth changes by that edge's shift.", "At the level (0/−1) the hole is localised on a single Se (one with 1 Li, 2 Mg and 1 Zn neighbours). Its energy is taken from the orbital that it empties, in the distorted cell with that orbital filled, since r²SCAN would spread it out, and moves with the valence-band top from r²SCAN to HSE06. It isn't known whether the defect can turn positive, since no starting structure put a second hole into the first one's distortion.", "At a charge of −1, it has 4 Se at 2.49 Å, where Zn had 4 Se at 2.45 Å. At a charge of 0 the defect has the localised hole. 65% of its orbital is on one Se, with 8% on another Se nearby. The first Se's bond to Zn, of 2.41 Å, lengthens by 0.08 Å, its bond to Li, of 2.49 Å, lengthens by 0.48 Å, and its 2 bonds to Mg, of 2.51 Å, lengthen by 0.09 Å. The Se moves 0.34 Å relative to those neighbours.", "At a charge of +1 it or the atoms near it can rearrange, but the best such structure that was found misses being stable by 0.38 eV where it comes nearest: it has 4 Se at 2.38 to 2.56 Å, where Zn had 4 Se at 2.45 Å, and lies 0.5 Å off the site, and 2 Se atoms have moved 0.8 Å off their sites.", "These energies put the crystal 25 meV per atom above its competing phases of other formulas, which is within the functional's error, so it is taken as level with them, which narrows the chemical potentials' range or fixes them.", "At a charge of 0 the defect can capture an electron from the conduction-band bottom, which frees 2.45 eV. The atoms then move, by 3.7 amu^½ Å in mass-weighted distance, and give 0.60 eV to phonons, so the emission peaks at 1.85 eV. Of that relaxation, 0.13 eV is the correction for the cell's size, mostly for the ions' polarisation beyond it. The motion and its forces are only those within the cell. By the forces that set off that motion, the phonons' mean energy is 28 meV, and so the Huang–Rhys factor is 22. That makes the band 0.30 eV wide at half its height in the cold, and 0.43 eV at 300 K. The two states' parabolas cross 1.4 eV up, which is the classical barrier to capture without light. Any error in HSE06's gap passes into these energies. Stiff modes rule the phonons' mean energy, so the Huang–Rhys factor is a lower bound. In our tests in GaN, this method's emission peaks were 0.15 to 0.9 eV too low.", "With the Fermi level less than 1.42 eV below the conduction-band bottom its energy is below zero, so it would form until it had pushed the Fermi level back.", "Only the nearest neighbours are listed, so longer bonds may be left out. HSE06 often makes so wide a gap too narrow, by a few tenths of an eV or, in the widest, by over 2 eV, so levels may lie further from one edge or both than is given, and one just inside the true gap may be missed. The edges' error also passes into the formation energies of charged states, and of those with a shallow or localised carrier.", "Another form of this crystal is 1 meV per atom lower, so this one may be unstable to a distortion that this supercell can't hold."]}, "run_times": {"this_property": ["Our DFT code, r²SCAN single point, 2 runs (8 atoms): 7 s (75 k-points) and 12 s (200 k-points) on 4 vCPUs (AMD EPYC).", "Our DFT code, r²SCAN single point with band energies, 3 runs (8 atoms): from 9 s (75 k-points, bands at 3 k-points) to 16 s (75 k-points, bands at 49 k-points) on 4 vCPUs (AMD EPYC), summing to 34 s.", "Our DFT code, HSE06 single point (8 atoms, 75 k-points): 32 s on 16 vCPUs (AMD EPYC).", "Our DFT code, r²SCAN DFPT Γ-point phonons, permittivity and Born charges with their ground state (8 atoms, 75 k-points, further k-points of its own for the field's response): 28 s on 16 vCPUs (AMD EPYC).", "pydefect, finite-size charge corrections, 12 runs: 3 to 4 s each on 4 vCPUs (AMD EPYC), summing to 41 s.", "Its runs, timed or not, include those on the perfect crystal, and any on an element, but not those behind its hull of competing phases."]}}